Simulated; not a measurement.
{"step": "cyclo[CH2CH2CH2CH2CH2CH2CHCH]* → cyclo[CH2CH2CH2CHCH2CH2CHCH]* + H*", "face": "Pt(111)", "about": "Part of a network of reactions for the thermal atomic layer deposition of Pt on itself. The slab was cut from the crystal at rev-vdW-DF2's lattice (a = 3.954 Å), and is 6.8 Å thick, with its lowest 50% of atoms held. In rev-vdW-DF2's tests of this slab with Cl, CO and an adatom, a finer k-mesh than the energies' moved an energy of adsorption by up to 0.02 eV (1.5%), a wider cell (where the site was the same) by 0.03 eV (1.7%), and more held layers by 0.04 eV (2.7%), where the percentages are of those energies' mean size.", "method": "Plane-wave PAW DFT in our DFT code. rev-vdW-DF2 made the structures and vibrations, from starts that learned potentials proposed, and r²SCAN+rVV10, optB88-vdW and RPBE are single points on those structures. optB88-vdW is close kin to rev-vdW-DF2, so their agreement shows little, and RPBE has no dispersion, so it binds large fragments too weakly. A star marks what is adsorbed. Each fragment is alone in its cell on a clean face, where a film that grows is crowded and rough. Energies are electronic, with no zero-point energy unless they say so. The slab is Pt76, with its lowest 38 atoms held, in a cell of 1.29 nm² by 25 Å, with a dipole correction. Its k-mesh is 2×2 shifted for structures and 3×3 shifted for energies, which are extrapolated from a Gaussian smearing of 0.2 eV. Each energy had a search for lower electronic states. rev-vdW-DF2's also tested for a magnet, and the other methods have spin only where it found one. Wavenumbers are with the slab held still, so by the reduced mass the stretch of a bond to one of its atoms is too low, by up to about half where that atom is much the lighter. Reactants and products are each at their lowest found, and apart, from runs that aren't among those timed here. Free molecules and solids were relaxed in rev-vdW-DF2 too, in cells and meshes of their own, and each method has one cutoff for them and the slab. Atoms count as bonded within 1.22 times the sum of their covalent radii plus 0.1 Å, and hollows of different stacking aren't told apart.", "search": "The learned potential PET-MAD began 18 scans and 40 guesses with the bonds half made, and refined the lowest, which it also tried at 24 other places. Another learned potential climbed from 32 copies of the lowest tops. DFT tried 2 of the lowest paths, and a lower one may exist. Moves between sites and conformers are taken to be faster than the step. One calculator jumped between all these structures, which is the likely cause of any warning on its trajectory's energy.", "known_errors": ["Against 15 barriers of small molecules on Ru, Rh, Ir and NiAl, derived from measurements (three are those of functionals that match molecular beams, one of them RPBE), the mean absolute error was 0.41 eV (46% of the mean size) in rev-vdW-DF2, 0.50 (55%) in r²SCAN+rVV10, 0.35 (39%) in optB88-vdW and 0.16 (18%) in RPBE. On average rev-vdW-DF2 put the 7 from the gas 0.56 eV (77%) too low, the 5 splittings on the surface 0.29 eV (31%) too low and the 3 recombinations 0.28 eV (22%) too high. In rev-vdW-DF2, 29 differences between them of over 0.2 eV (0.87 on average) were 58% off, and 86% had the right sign. So rev-vdW-DF2 missed our pass mark (0.2 eV and 25%, with differences under 50% off and 85% right in sign). RPBE met it. Trends between faces are barely tested. No measured case had a halogen, a precursor or a large ligand, or was on Mo or a silicide.", "A random 162 steps were searched again on PET-MAD alone, about three times as hard and from another seed. In rev-vdW-DF2 its top was over 0.1 eV lower (about 14% of a typical barrier) in 24, and that much higher in 11. Only 10 of the lower ones were converged saddles that lead to the products, and those were at most 0.5 eV lower.", "As a test of the program alone, VASP made r²SCAN+rVV10 single points on the same structures for 1099 steps of smaller fragments without spin. Its barriers differed from our DFT code's by a mean 0.004 eV (0.6% of their mean size), and by at most 0.03."], "outcome": "The top is a saddle that was converged on DFT's forces, with a negative curvature along its mode. DFT relaxations from its two sides gave the structures before and after it. Those could stop at 0.05 eV/Å, so either may be a shelf and no true minimum.", "top_above_the_reactants_eV": {"rev-vdW-DF2": 0.95, "r²SCAN+rVV10": 0.86, "optB88-vdW": 1.06, "RPBE": 1.6, "range": "0.74 eV, 66% of their mean size (0.20 eV without RPBE)"}, "top_above_the_free_molecule_eV": {"rev-vdW-DF2": -0.85, "r²SCAN+rVV10": -1.31, "optB88-vdW": -0.77, "RPBE": 1.19, "range": "2.50 eV, 243% of their mean size (0.54 eV without RPBE)", "signs": "differ, but only by RPBE's"}, "reaction_energy_eV": {"rev-vdW-DF2": 0.01, "r²SCAN+rVV10": -0.18, "optB88-vdW": 0.13, "RPBE": 0.73, "range": "0.91 eV, 347% of their mean size (0.31 eV without RPBE)", "signs": "differ"}, "rates": {"about": "By transition-state theory, at kT/h over the highest in free energy of the top and the two sides, with no tunnelling, diffusion or count of equivalent paths. Where two fragments meet, a constant is per site, and is to be multiplied by both coverages. The adsorbate's atoms vibrate harmonically on a rigid slab, with imaginary modes and those under 50 cm⁻¹ raised to that, which understates the entropy of what is loosely bound.", "°C": [200, 300, 400], "forward": {"rev-vdW-DF2_zero_point_change_to_the_top_eV": -0.21, "rev-vdW-DF2_prefactor_over_the_top_at_300_°C_per_s": "8.2e+11", "log10_rate_constant_per_s": {"rev-vdW-DF2": [3.9, 5.4, 6.4], "r²SCAN+rVV10": [4.9, 6.1, 7.0], "optB88-vdW": [2.7, 4.4, 5.6], "RPBE": [-3.0, -0.3, 1.5], "range": [7.9, 6.4, 5.5], "range_without_RPBE": [2.2, 1.7, 1.4]}}, "backward": {"rev-vdW-DF2_zero_point_change_to_the_top_eV": 0.01, "rev-vdW-DF2_prefactor_over_the_top_at_300_°C_per_s": "1.3e+13", "log10_rate_constant_per_s": {"rev-vdW-DF2": [2.9, 4.7, 6.0], "r²SCAN+rVV10": [1.8, 3.8, 5.2], "optB88-vdW": [3.0, 4.8, 6.0], "RPBE": [3.7, 5.3, 6.5], "range": [1.9, 1.5, 1.3], "range_without_RPBE": [1.2, 1.0, 0.8]}}, "from_the_gas": {"about": "Of an ideal gas that is trapped at every collision, and then either leaves or takes this step, on 15 sites a nm².", "collisions_per_site_and_s_at_10_Pa": [7700.0, 7000.0, 6400.0], "log10_chance_per_collision": {"rev-vdW-DF2": [0.0, 0.0, 0.0], "r²SCAN+rVV10": [0.0, 0.0, 0.0], "optB88-vdW": [0.0, 0.0, -0.1], "RPBE": [-17.5, -15.5, -14.1], "range": [17.5, 15.5, 14.1], "range_without_RPBE": [0.0, 0.0, 0.1]}}}, "in_rev-vdW-DF2": {"apart": {"cyclo[CH2CH2CH2CH2CH2CH2CHCH]*": "C to 1 Pt (×2)", "cyclo[CH2CH2CH2CHCH2CH2CHCH]*": "C to 1 Pt (×3)", "H*": "H to 3 Pt"}, "along_the_path": {"before": {"eV_against_the_top_on_the_structures_mesh": -0.78, "parting_C11–H12_Å": 1.13, "bonded": "C to 1 Pt (×2)"}, "top": {"eV_against_the_top_on_the_structures_mesh": 0.0, "parting_C11–H12_Å": 1.48, "bonded": "C to 1 Pt (×3); H to 1 Pt"}, "after": {"eV_against_the_top_on_the_structures_mesh": -0.66, "parting_C11–H12_Å": 2.54, "bonded": "C to 1 Pt (×3); H to 3 Pt"}}, "at_the_top": {"bonds_to_the_slab_Å": {"C1–Pt(s)": [2.12], "C3–Pt(s)": [2.13], "C11–Pt(s)": [2.43], "H12–Pt(s)": [1.66]}, "own_bonds_Å": {"C1–C3": 1.51, "C3–C5": 1.52, "C5–C8": 1.52, "C8–C11": 1.52, "C11–C14": 1.53, "C14–C17": 1.53, "C1–C20": 1.53, "C17–C20": 1.53}, "bader_charge_e": 0.26, "bader_charges_e": {"C1": -0.05, "C3": -0.04, "C5": 0.05, "C8": 0.05, "C11": -0.09, "C14": 0.04, "C17": 0.04, "C20": 0.04}, "work_function_eV": {"clean": 5.95, "with_it": 4.69}, "d_band_centre_of_the_bonded_atoms_when_clean_eV": -2.18, "largest_move_of_a_slab_atom_Å": 0.22, "wavenumbers_cm-1": "891i 82 92 118 186 193 224 239 299 322 333 365 399 450 518 532 604 622 699 765 782 811 841 888 907 944 968 1008 1013 1028 1101 1107 1129 1150 1159 1187 1206 1245 1249 1278 1282 1294 1317 1343 1346 1353 1357 1373 1379 1398 1410 1423 1754 2694 2728 2863 2867 2881 2885 2888 2922 2925 2947 2954 2958 2963", "structure_Å": "C1 0.00 0.00 2.20; H2 1.10 -0.11 2.26; C3 -0.30 1.48 2.22; H4 0.64 2.02 2.40; C5 -1.34 2.02 3.20; H6 -1.11 3.09 3.36; H7 -1.15 1.52 4.17; C8 -2.83 1.94 2.89; H9 -3.09 2.72 2.14; H10 -3.37 2.26 3.81; C11 -3.47 0.62 2.51; H12 -3.81 -0.21 1.32; H13 -4.56 0.82 2.50; C14 -3.20 -0.57 3.43; H15 -3.10 -0.15 4.45; H16 -4.10 -1.20 3.44; C17 -2.02 -1.50 3.15; H18 -2.17 -1.96 2.14; H19 -2.09 -2.34 3.86; C20 -0.59 -0.97 3.23; H21 -0.44 -0.50 4.23; H22 0.07 -1.85 3.21; Pt(s) -0.25 -0.64 0.20; Pt(s) -0.58 2.11 0.21; Pt(s) -2.83 0.46 0.16"}}, "notes": ["No barrier was sought between the gas and its adsorbed state."], "run_times": ["a search for a fragment's poses with the learned potential PET-MAD (98 atoms): 530 s on 16 vCPUs (Intel Xeon).", "a search for a step's saddles with the learned potential PET-MAD (98 atoms): 2,465 s on 16 vCPUs (Intel Xeon).", "rev-vdW-DF2 search for a saddle and its ends in our DFT code, with the learned potential PET-MAD choosing the steps (98 atoms): 983 s on 16 vCPUs (AMD EPYC).", "rev-vdW-DF2 relaxation of a slab in our DFT code (76 atoms): 85 s on 16 vCPUs (Intel Xeon).", "rev-vdW-DF2 single point on a slab in our DFT code, with a search for lower electronic states, 3 runs (76 to 98 atoms): 26 to 598 s each on 16 vCPUs (AMD EPYC, Intel Xeon).", "r²SCAN+rVV10 single point on a slab in our DFT code, with a search for lower electronic states, 2 runs (76 to 98 atoms): 201 to 478 s each on 16 vCPUs (AMD EPYC, Intel Xeon).", "optB88-vdW single point on a slab in our DFT code, with a search for lower electronic states, 2 runs (76 to 98 atoms): 99 to 106 s each on 16 vCPUs (AMD EPYC).", "RPBE single point on a slab in our DFT code, with a search for lower electronic states, 2 runs (76 to 98 atoms): 88 to 189 s each on 16 vCPUs (Intel Xeon).", "searches for saddles and their ends with a learned potential, and not DFT (98 atoms): 21 s on one shared H100.", "rev-vdW-DF2 force constants of an adsorbate by finite differences in our DFT code, 4 runs (98 atoms): 1,009 to 1,153 s each on 16 vCPUs (AMD EPYC, Intel Xeon)."]}